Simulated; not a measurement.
{"formula": "Mn3Zr3S8", "space_group": "R-3m", "property": "electric field gradients and quadrupole couplings", "method": {"name": "r²SCAN", "program": "dft", "known_error": "In our tests on 74 crystals, none a known magnet or with a U, 83 quadrupole couplings lay typically 10% from the measured ones, but small ones can be far off, and in four salts with nearly degenerate d orbitals Fe's Mössbauer splittings were mostly 1.6 to 3 times too large."}, "notes": ["The gradients are for atoms at rest. Vzz is the tensor's principal value of largest size. A coupling is the size of eQVzz/h, for the isotope's tabulated quadrupole moment Q (Stone, IAEA, INDC(NDS)-0833, 2021). A site's number counts its element's sites in the structure's order.", "The gradients are those of the magnetic state, whose order, uneven filling of the orbitals or slight distortion can give a site a gradient or an asymmetry that the structure's symmetry forbids. Where it makes a site's atoms differ, the largest is given. An NQR line leaves out the hyperfine field of that order, which would split it.", "The remaining notes are on the crystal's structure and ground state.", "Without a U, r²SCAN can turn an insulating sulfide or selenide with moments into a metal, as r²SCAN did GaV₄S₈ in our tests, though most such metals had no gap in HSE06 either.", "r²SCAN can give a metal moments that are too large, or that the real one lacks, and can choose the wrong order."], "caution": "Some of these results are doubtful; see the notes after them.", "structure": {"cell": {"a": 7.415, "c": 18.555}, "sites": [["Mn", "3a", 0, 0, 0], ["Mn", "6c", 0, 0, 0.3765], ["Zr", "9d", 0.5, 0, 0.5], ["S", "6c", 0, 0, 0.247], ["S", "18h", 0.1587, 0.8413, 0.0846]], "relaxed_in": "r²SCAN", "starting_structure": "a calculated one from the Alexandria database"}, "values": {"sites": {"Mn1": {"Vzz_1e21_V_per_m2": -0.1, "asymmetry": 0.0, "Vzz_axis": "along c", "isotope": "55Mn", "quadrupole_coupling_size_MHz": 0.758, "highest_NQR_line_MHz": 0.227}, "Mn2": {"Vzz_1e21_V_per_m2": 0.65, "asymmetry": 0.0, "Vzz_axis": "along c (towards a neighbouring S)", "isotope": "55Mn", "quadrupole_coupling_size_MHz": 5.18, "highest_NQR_line_MHz": 1.55}, "Zr": {"Vzz_1e21_V_per_m2": -1.91, "asymmetry": 0.22, "isotope": "91Zr", "quadrupole_coupling_size_MHz": 8.14, "highest_NQR_line_MHz": 2.42}, "S1": {"Vzz_1e21_V_per_m2": 1.92, "asymmetry": 0.0, "isotope": "33S", "quadrupole_coupling_size_MHz": 3.23, "highest_NQR_line_MHz": 1.61}, "S2": {"Vzz_1e21_V_per_m2": 1.9, "asymmetry": 0.75, "isotope": "33S", "quadrupole_coupling_size_MHz": 3.18, "highest_NQR_line_MHz": 1.73}}}, "ground_state": {"method": "r²SCAN", "program": "dft", "energy_above_hull_meV_per_atom": 31, "magnetic_order": "ferrimagnetic"}, "notes_on_the_results": {"notes": ["At Mn2, a coarser mesh of k-points changes the gradient by 5%.", "By Löwdin's projections, Mn1's d orbitals hold 5.36 electrons, and dxy + dx²−y² − (dxz + dyz)/2 − dz² is −0.02, with z along the axis of Vzz; Mn2's d orbitals hold 5.38 electrons, and dxy + dx²−y² − (dxz + dyz)/2 − dz² is −0.01, with z along the axis of Vzz. These counts move charge from anions to cations, so they compare only between sites with like neighbours, and to about 0.03 electron. A positive imbalance makes Vzz more positive, but uneven p orbitals, which aren't counted, often outweigh it.", "At Zr, S1 and S2, a coarser mesh of k-points may change the gradient by up to a quarter, or by 0.04 × 10²¹ V/m² where it is small."]}, "run_times": {"this_property": ["r²SCAN single point with electric field gradients, 2 runs (14 atoms, spin-polarised): 20 s (7×7×7 k-mesh) and 38 s (9×9×9 k-mesh) on 16 vCPUs.", "r²SCAN single point (14 atoms, 7×7×7 k-mesh, spin-polarised): 28 s on 16 vCPUs (AMD EPYC).", "Together these used 23 vCPU-minutes."]}}